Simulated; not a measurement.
{"formula": "TiV2Pd8", "space_group": "C2/m", "property": "Bader charges", "method": {"name": "r²SCAN, with Bader's analysis of the density", "program": "our DFT code", "known_error": "In our tests on over 100 crystals, our DFT code's and VASP's mean charges of an element differed by 0.01 e in the median, and by about 0.3 e at most, in perchlorates, where our DFT code's match a calculation with all the electrons."}, "notes": ["Sites are numbered by element in the order of the structure's list, and are given only where an element's atoms differ by 0.05 e or more.", "A Bader charge is not an oxidation state: in a salt it's usually smaller, and in an alloy it also counts how the atoms share the space.", "Our own script averages the atoms' charges, and gives any maximum of the density on a bond between two like atoms of a non-metal or metalloid to those atoms.", "Electrons between the atoms, as in an electride, count as an atom's unless the density has a maximum there.", "The remaining notes are on the crystal's structure and ground state.", "A non-collinear magnetic order, of which none was calculated, may be lower.", "r²SCAN can give a metal moments that are too large, or that the real one lacks, and can choose the wrong order."], "values": {"mean_charges_e": {"Ti": 1.58, "V": 1.18, "Pd": -0.49}, "charges_of_unlike_sites_e": {"Pd1": -0.54, "Pd2": -0.46, "Pd3": -0.56, "Pd4": -0.41}, "mean_basin_volumes_Å3": {"Ti": 9.6, "V": 10.3, "Pd": 16.4}}, "structure": {"cell": {"a": 13.945, "b": 3.917, "c": 6.178, "beta": 106.41}, "sites": [["Ti", "2a", 0, 0, 0], ["V", "4i", 0.2765, 0, 0.3554], ["Pd", "4i", 0.0981, 0, 0.4539], ["Pd", "4i", 0.1805, 0, 0.9172], ["Pd", "4i", 0.3595, 0, 0.8087], ["Pd", "4i", 0.4557, 0, 0.2685]], "relaxed_in": "r²SCAN", "starting_structure": "a calculated one from the Alexandria database"}, "ground_state": {"method": "r²SCAN", "program": "our DFT code", "energy_above_hull_meV_per_atom": 45, "magnetic_order": "antiferromagnetic"}, "run_times": {"this_property": ["Our DFT code, r²SCAN single point with Bader charges (22 atoms, 320 k-points, spin-polarised): 5.2 min on 16 vCPUs (Intel Xeon)."]}}